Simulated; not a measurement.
{"formula": "LaYAl3", "space_group": "Cmcm", "property": "electric field gradients and quadrupole couplings", "method": {"name": "r²SCAN", "program": "dft", "known_error": "In our tests on 74 crystals, 83 quadrupole couplings of various elements lay typically 10% from the measured ones, and within 25% four times in five, though small ones can be far off."}, "notes": ["The gradients are for atoms at rest. Vzz is the tensor's principal value of largest size. A coupling is the size of eQVzz/h, for the isotope's tabulated quadrupole moment Q (Stone, IAEA, INDC(NDS)-0833, 2021). A site's number counts its element's sites in the structure's order."], "caution": "Some of these results are doubtful; see the notes after them.", "structure": {"cell": {"a": 4.441, "b": 26.592, "c": 4.356}, "sites": [["La", "4c", 0, 0.0748, 0.25], ["Y", "4c", 0, 0.7956, 0.25], ["Al", "4c", 0, 0.3783, 0.25], ["Al", "4c", 0, 0.4755, 0.25], ["Al", "4c", 0, 0.6765, 0.25]], "relaxed_in": "r²SCAN", "starting_structure": "a calculated one from the Alexandria database"}, "values": {"sites": {"La": {"Vzz_1e21_V_per_m2": -2.35, "asymmetry": 0.87, "isotope": "139La", "quadrupole_coupling_size_MHz": 11.7, "highest_NQR_line_MHz": 2.3}, "Y": {"Vzz_1e21_V_per_m2": -2.5, "asymmetry": 0.34}, "Al1": {"Vzz_1e21_V_per_m2": 0.36, "asymmetry": 0.84, "Vzz_axis": "along c", "isotope": "27Al", "quadrupole_coupling_size_MHz": 1.28, "highest_NQR_line_MHz": 0.348}, "Al2": {"Vzz_1e21_V_per_m2": 1.36, "asymmetry": 0.35, "Vzz_axis": "along a", "isotope": "27Al", "quadrupole_coupling_size_MHz": 4.83, "highest_NQR_line_MHz": 1.42}, "Al3": {"Vzz_1e21_V_per_m2": 0.43, "asymmetry": 0.88, "Vzz_axis": "along a", "isotope": "27Al", "quadrupole_coupling_size_MHz": 1.52, "highest_NQR_line_MHz": 0.409}}}, "ground_state": {"method": "r²SCAN", "program": "dft", "energy_above_hull_meV_per_atom": 48, "magnetic_order": "none"}, "notes_on_the_results": {"notes": ["By Löwdin's projections, Al1's p orbital along the axis of Vzz holds 0.74 electrons, and the two across it 0.84 each on average; Al2's p orbital along the axis of Vzz holds 0.80 electrons, and the two across it 0.78 each on average; Al3's p orbital along the axis of Vzz holds 0.90 electrons, and the two across it 0.85 each on average. These counts move charge from anions to cations, so they compare only between sites with like neighbours, and to about 0.03 electron. In our tests an imbalance of under 0.2 electron followed the gradient poorly.", "At La and Y, a coarser mesh of k-points may change the gradient by up to a quarter, or by 0.04 × 10²¹ V/m² where it is small.", "Where the asymmetry is near 1, Vzz's sign and axis say little."]}, "run_times": {"this_property": ["r²SCAN single point with electric field gradients, 2 runs (10 atoms): 10 s (1,568 k-points) and 10 s (720 k-points) on 16 vCPUs (AMD EPYC).", "r²SCAN single point (10 atoms, 336 k-points): 30 s on 4 vCPUs (AMD EPYC).", "Together these used 7.3 vCPU-minutes."]}}